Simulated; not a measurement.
{"formula": "SrFe4Sb12", "space_group": "Im-3", "property": "altermagnetism and spin splitting", "method": {"name": "r²SCAN", "program": "dft", "known_error": "Its classing of a given order agreed with a second analysis for all 137 antiferromagnets in our tests, so it is as sure as the calculated order and structure."}, "notes": ["In the calculated order, spins are opposed in all of the Fe–Fe pairs at 4.61 Å and in none at 6.52 Å. The real crystal's pattern can be another.", "The values leave out spin–orbit coupling.", "The remaining notes are on the crystal's structure and ground state.", "r²SCAN puts the magnetic metals Cr, Fe and Co too low in energy beside many of their compounds, so one that has been made can seem unstable, most of all where that element is among its competing phases.", "r²SCAN can give a metal moments that are too large, or that the real one lacks, and can choose the wrong order."], "structure": {"cell": {"a": 9.224}, "sites": [["Sr", "2a", 0, 0, 0], ["Fe", "8c", 0.25, 0.25, 0.25], ["Sb", "24g", 0, 0.1606, 0.3381]], "relaxed_in": "r²SCAN", "starting_structure": "a calculated one from the Materials Project"}, "values": {"is_altermagnet": false, "largest_spin_moment_within_a_sphere_μB": 1.46, "best_other_order_less_best_altermagnet_meV_per_magnetic_atom": -22}, "ground_state": {"method": "r²SCAN", "program": "dft", "energy_above_hull_meV_per_atom": 41, "magnetic_order": "antiferromagnetic"}, "notes_on_the_results": {"notes": ["It isn't an altermagnet, since a translation takes one spin's atoms to the other's, which makes the two spins' bands the same at every k-point. Of the orders that were searched, the best altermagnet lies 22 meV per Fe higher. That compares the best order of each sort on the structure and k-points of the search's rougher runs, and so leaves out what each gains by relaxing."]}}